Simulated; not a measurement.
{"formula": "TlCu2HfBr8", "space_group": "P-1", "property": "effective masses", "method": {"name": "r²SCAN+rVV10 without spin–orbit coupling or phonons, as the bare bands' conductivity masses, averaged over each edge's carriers at 300 K", "program": "The DFT code and BoltzTraP2 26.3.1"}, "notes": ["A carrier's mass is the harmonic mean over directions.", "The distance to the next band is the least at one k-point, among the states within 0.1 eV of the edge.", "The moments are held in their order, which a real crystal may have lost at 300 K. Another order, even of nearly the same energy, can halve or double a heavy mass.", "The remaining notes are on the crystal's structure and ground state.", "r²SCAN binds monovalent Cu in halides too weakly against divalent Cu and the metal, by 0.3 to 0.5 eV for each Cu atom in our tests against measurement. So it makes the real CuCl, CuBr and CuI unstable, and halides with less Cu too stable.", "r²SCAN+rVV10 can choose the wrong magnetic order, or give one to a crystal that really has none."], "caution": "Some of these results are doubtful; see the notes after them.", "structure": {"cell": {"a": 6.442, "b": 6.792, "c": 8.774, "alpha": 71.08, "beta": 80.06, "gamma": 82.18}, "sites": [["Tl", "1a", 0, 0, 0], ["Cu", "2i", 0.4741, 0.5272, 0.8182], ["Hf", "1g", 0, 0.5, 0.5], ["Br", "2i", 0.0868, 0.5129, 0.7811], ["Br", "2i", 0.1494, 0.8541, 0.3555], ["Br", "2i", 0.3712, 0.2968, 0.4518], ["Br", "2i", 0.4973, 0.7751, 0.958]], "relaxed_in": "r²SCAN+rVV10", "starting_structure": "a calculated one from the Alexandria database"}, "values": {"electron_mass_mₑ": 4.0, "electron_masses_by_direction_mₑ": {"at 3° from b": 1.8, "at 13° from [10−1]": 8.1, "at 25° from [1−11]": 21}, "electron_density_of_states_mass_mₑ": 4.2, "effective_density_of_conduction_states_at_300_K_per_cm3": 2.2e+20, "distance_to_the_next_conduction_band_of_its_spin_eV": 2.05, "hole_mass_mₑ": 4.8, "hole_masses_by_direction_mₑ": {"at 6° from the normal to the bc plane": 2.6, "at 3° from c": 4.8, "at 2° from the normal to the ac plane": 33}, "hole_density_of_states_mass_mₑ": 3.9, "effective_density_of_valence_states_at_300_K_per_cm3": 2e+20, "distance_to_the_next_valence_band_of_its_spin_eV": 0.2}, "ground_state": {"method": "r²SCAN+rVV10", "program": "dft", "energy_above_hull_meV_per_atom": 46, "magnetic_order": "antiferromagnetic"}, "notes_on_the_results": {"notes": ["The gap of these bands, 0.33 eV, is well under HSE06's, 0.87, so their edges may be other states than the real ones, or have other shapes.", "The magnetic cell is twice as large as the crystal's primitive cell. That folds the bands, so the next band can be the same one, brought from another wavevector.", "The remaining notes are on the crystal's structure and ground state.", "The ground state's band edges weren't searched for again with spin–orbit coupling, so its gap with that may be too wide.", "In r²SCAN+rVV10, a gap as narrow as this crystal's is often half the real one, or less."], "on_the_method": {"known_error": "We have no test on magnets or on bands as narrow as its electrons' and holes', whose masses depend strongly on the functional, and whose real carriers often hop as small polarons."}}, "run_times": {"this_property": ["r²SCAN+rVV10 single point with band energies, 4 runs (24 atoms, 60 k-points, spin-polarised): from 64 s (bands at 51 k-points) to 3.4 min (bands at 320 k-points) on 16 vCPUs (Intel Xeon), summing to 9.2 min.", "BoltzTraP2, band interpolation and Boltzmann transport (24 atoms, 10 bands, 299 irreducible k-points): 5 s on 4 vCPUs (Intel Xeon).", "Together these used 2.4 vCPU-hours."]}}